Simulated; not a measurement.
{"material": "amorphous Al₀.₆Ga₀.₄O₁.₅ on 4H-SiC", "family": "amorphous insulators on GaN and silicon carbide", "design": {"channel": "4H-SiC", "host": "Al", "guest": "Ga", "share": 0.4, "nitrogen": 0}, "what": "one cell of amorphous Al₀.₆Ga₀.₄O₁.₅", "formula": "Al30Ga20O75", "method": "Quenched from the melt with the learned potential PET-MAD, which also gave the vibrations, and relaxed with its cell in r²SCAN (our DFT code). The gap with vibrations is from one snapshot, so its difference from the gap at rest is noisy. A gap is at Γ. It passes over one filled level for every 20 anions, and up to as many empty ones that are spread over fewer than ten atoms. The optical permittivity is from r²SCAN in VASP.", "check_against_measurements": {"summary": "Barriers for holes were compared with 18 photoemission values from three groups, mostly of simple oxides on GaN. A change of insulator within one group's values was 0.63 eV off, against 1.03 eV for predicting no change, but among the metal oxides alone it was hardly better than predicting no change. Barriers for electrons failed the same check (1.6 eV off, no better than no change), and oxynitrides, the interface's own dipole and the other properties are unchecked.", "properties": {"barrier for holes": {"bar": "missed, with an error in a change of 0.63 eV, where 0.5 was allowed and predicting no change gives 1.03", "least_change_taken_as_resolved": "0.65 eV"}}, "failed": {"barrier for electrons": "an error in a change of 1.63 eV, against a bar of 0.50 and 1.60 for predicting no change"}}, "known_limit": "Against 12 measured cases on GaN and SiC, ten of this method's conduction edges were within about 0.8 eV, as often high as low. MgO's was about 3 eV too low, and that of an oxide of Al and Ti 1.5 eV too high. So a change in the barrier for electrons between insulators was no better than predicting none.", "caveats": ["By our own rule, a cell is partly crystallised if its cations' strongest Bragg peak is over half a perfect crystal's. Glassy ones have 0.15 to 0.4 of it, and some lie between.", "The hybrid's gaps of these glasses can miss those of real films by about 2 eV either way. Silica's is 9.9 eV against a measured 8.9 (Afanas'ev and Stesmans, 2000), and MgO's barriers on GaN are 2.3 eV for holes and 0.1 for electrons, against a measured 1.2 and 2.8 (Supardan and colleagues, 2019)."], "quench_ps": 13.8, "partly_crystallised": false, "density_g_cm3": 3.479, "optical_permittivity_zz": 2.727, "gap_ev": {"r2scan": 3.351, "hse06": 4.488, "dielectric_dependent_pbe0": 6.415, "dielectric_dependent_pbe0_with_vibrations": 6.367}, "cations": {"Al": {"anions_around": 4.533, "median_bond_angstrom": 1.808}, "Ga": {"anions_around": 4.2, "median_bond_angstrom": 1.866}}, "largest_force_left_ev_angstrom": 0.026, "structure_from_learned_potential": {"lattice_angstrom": [[11.767, 0.0, 0.0], [0.0, 11.767, 0.0], [0.0, 0.0, 11.767]], "sites_fractional": [["O", 0.4078, 0.2846, 0.7946], ["O", 0.1581, 0.1741, 0.3123], ["O", 0.7041, 0.3837, 0.5148], ["O", 0.2636, 0.3615, 0.6478], ["Al", 0.6854, 0.1052, 0.4163], ["Ga", 0.7625, 0.9256, 0.0838], ["Al", 0.2135, 0.889, 0.5356], ["Al", 0.4982, 0.1968, 0.0178], ["O", 0.1447, 0.4179, 0.307], ["O", 0.8635, 0.2548, 0.6787], ["Ga", 0.7529, 0.3648, 0.362], ["Ga", 0.6223, 0.6997, 0.5318], ["Ga", 0.2467, 0.2967, 0.2908], ["O", 0.1191, 0.0979, 0.0949], ["O", 0.3999, 0.2807, 0.3296], ["O", 0.939, 0.075, 0.4684], ["O", 0.7302, 0.2042, 0.3131], ["Al", 0.5232, 0.1955, 0.7627], ["Al", 0.597, 0.5903, 0.7697], ["Al", 0.9646, 0.234, 0.8015], ["O", 0.732, 0.6515, 0.8153], ["Ga", 0.1407, 0.0541, 0.7047], ["Al", 0.2518, 0.2818, 0.7915], ["Al", 0.367, 0.7215, 0.6829], ["O", 0.6396, 0.5714, 0.6226], ["Al", 0.2694, 0.8458, 0.0315], ["Al", 0.3705, 0.6528, 0.9056], ["Al", 0.3611, 0.7092, 0.4494], ["O", 0.1088, 0.9786, 0.3338], ["O", 0.1032, 0.7894, 0.4929], ["O", 0.7367, 0.1494, 0.5462], ["O", 0.9944, 0.1063, 0.7136], ["O", 0.7298, 0.8777, 0.2283], ["Al", 0.4635, 0.4089, 0.8593], ["O", 0.2471, 0.1254, 0.7876], ["Ga", 0.349, 0.9026, 0.2824], ["O", 0.8761, 0.8129, 0.8131], ["O", 0.3151, 0.8555, 0.4309], ["Al", 0.1975, 0.8277, 0.8154], ["Ga", 0.7489, 0.1387, 0.9314], ["O", 0.3374, 0.0613, 0.2633], ["O", 0.0322, 0.1828, 0.9304], ["O", 0.3037, 0.9082, 0.8954], ["Al", 0.1866, 0.0493, 0.2209], ["Al", 0.7888, 0.7506, 0.9154], ["Ga", 0.8161, 0.8916, 0.5183], ["Al", 0.5756, 0.4333, 0.588], ["O", 0.0043, 0.546, 0.1561], ["Ga", 0.3362, 0.6108, 0.1722], ["O", 0.2419, 0.9022, 0.1648], ["O", 0.4782, 0.6851, 0.7956], ["O", 0.3535, 0.7178, 0.0439], ["O", 0.274, 0.8454, 0.6664], ["O", 0.2977, 0.6256, 0.5701], ["O", 0.7203, 0.3108, 0.0842], ["O", 0.8862, 0.8108, 0.398], ["O", 0.0364, 0.7645, 0.2226], ["O", 0.6504, 0.7364, 0.3843], ["Al", 0.3646, 0.0434, 0.8549], ["O", 0.968, 0.6484, 0.6617], ["Ga", 0.4863, 0.4197, 0.3145], ["Al", 0.1443, 0.2405, 0.0267], ["Ga", 0.6016, 0.9039, 0.3274], ["O", 0.4718, 0.7366, 0.5548], ["O", 0.0735, 0.2786, 0.4956], ["O", 0.0894, 0.3067, 0.7512], ["O", 0.1342, 0.8053, 0.9731], ["Al", 0.8736, 0.5818, 0.0928], ["O", 0.4698, 0.4795, 0.7056], ["O", 0.0406, 0.3427, 0.0825], ["O", 0.4631, 0.3395, 0.001], ["O", 0.4856, 0.8508, 0.2492], ["O", 0.1705, 0.0329, 0.5521], ["O", 0.8975, 0.7037, 0.0125], ["Ga", 0.8903, 0.315, 0.0564], ["O", 0.8327, 0.2801, 0.8978], ["O", 0.2337, 0.3235, 0.9341], ["O", 0.4725, 0.0601, 0.7542], ["Al", 0.9774, 0.6349, 0.2692], ["Al", 0.3291, 0.4064, 0.0441], ["O", 0.2658, 0.6928, 0.8065], ["O", 0.8783, 0.1682, 0.1135], ["Al", 0.7339, 0.2789, 0.614], ["O", 0.0082, 0.587, 0.3988], ["O", 0.0861, 0.9187, 0.7696], ["O", 0.8304, 0.6448, 0.2274], ["O", 0.9016, 0.3882, 0.353], ["Ga", 0.3515, 0.4774, 0.5958], ["Al", 0.7058, 0.1851, 0.1644], ["Al", 0.0325, 0.4199, 0.4143], ["O", 0.6353, 0.434, 0.2951], ["Ga", 0.0354, 0.8499, 0.3581], ["Al", 0.7735, 0.7576, 0.3046], ["Al", 0.8836, 0.1162, 0.599], ["Al", 0.4573, 0.148, 0.2766], ["O", 0.2482, 0.3036, 0.1348], ["O", 0.8468, 0.9734, 0.645], ["O", 0.9292, 0.9377, 0.0795], ["Ga", 0.0814, 0.1223, 0.4382], ["Al", 0.1173, 0.3554, 0.6152], ["O", 0.3321, 0.6625, 0.3152], ["O", 0.7049, 0.958, 0.4361], ["Al", 0.9746, 0.0808, 0.034], ["O", 0.8327, 0.472, 0.0089], ["O", 0.3752, 0.509, 0.927], ["O", 0.6077, 0.1995, 0.8956], ["O", 0.227, 0.5235, 0.0956], ["O", 0.464, 0.4519, 0.4821], ["Al", 0.1166, 0.4464, 0.158], ["Ga", 0.7104, 0.3899, 0.9498], ["O", 0.4147, 0.4758, 0.1863], ["O", 0.7459, 0.7724, 0.5957], ["O", 0.8665, 0.0432, 0.8967], ["Ga", 0.9282, 0.955, 0.7797], ["O", 0.5457, 0.1842, 0.1616], ["O", 0.6001, 0.295, 0.6758], ["Ga", 0.0113, 0.8043, 0.0662], ["Ga", 0.8364, 0.7041, 0.7026], ["Ga", 0.0547, 0.6383, 0.5389], ["O", 0.5492, 0.0681, 0.3627], ["O", 0.0898, 0.4827, 0.5488], ["O", 0.397, 0.0987, 0.9861], ["O", 0.6955, 0.829, 0.9893], ["O", 0.6084, 0.4657, 0.8639], ["O", 0.6979, 0.0664, 0.0652]]}, "structure_after_r2scan": {"lattice_angstrom": [[11.685, -0.216, 0.043], [-0.216, 11.985, 0.161], [0.043, 0.161, 11.607]], "sites_fractional": [["O", 0.4119, 0.2871, 0.7952], ["O", 0.1487, 0.1712, 0.3094], ["O", 0.7116, 0.3878, 0.5115], ["O", 0.2683, 0.3618, 0.6416], ["Al", 0.6666, 0.109, 0.427], ["Ga", 0.764, 0.9255, 0.0764], ["Al", 0.212, 0.8869, 0.5342], ["Al", 0.4927, 0.1998, 0.026], ["O", 0.1402, 0.4172, 0.3049], ["O", 0.8688, 0.2534, 0.6772], ["Ga", 0.75, 0.3587, 0.3557], ["Ga", 0.6239, 0.7058, 0.5341], ["Ga", 0.236, 0.2971, 0.2934], ["O", 0.1207, 0.0999, 0.0951], ["O", 0.3884, 0.2921, 0.3315], ["O", 0.9319, 0.0578, 0.475], ["O", 0.729, 0.1987, 0.3167], ["Al", 0.5279, 0.2026, 0.7675], ["Al", 0.5945, 0.5885, 0.7681], ["Al", 0.9667, 0.2312, 0.8011], ["O", 0.7268, 0.6563, 0.8126], ["Ga", 0.1408, 0.0532, 0.7047], ["Al", 0.2547, 0.2802, 0.789], ["Al", 0.3663, 0.724, 0.6841], ["O", 0.6458, 0.5752, 0.6192], ["Al", 0.2735, 0.8461, 0.0334], ["Al", 0.3702, 0.6527, 0.907], ["Al", 0.3609, 0.7121, 0.4496], ["O", 0.1053, 0.9741, 0.3341], ["O", 0.1036, 0.7813, 0.4943], ["O", 0.7369, 0.1535, 0.5489], ["O", 0.9942, 0.1039, 0.7134], ["O", 0.7406, 0.8585, 0.2191], ["Al", 0.4646, 0.4096, 0.8619], ["O", 0.2502, 0.1263, 0.784], ["Ga", 0.3547, 0.9163, 0.2839], ["O", 0.8822, 0.8105, 0.8091], ["O", 0.314, 0.8536, 0.4281], ["Al", 0.1978, 0.8294, 0.8168], ["Ga", 0.7507, 0.1405, 0.9431], ["O", 0.3325, 0.0688, 0.2718], ["O", 0.0356, 0.1805, 0.9284], ["O", 0.3065, 0.9109, 0.8946], ["Al", 0.186, 0.0495, 0.2213], ["Al", 0.7861, 0.7514, 0.9118], ["Ga", 0.8207, 0.9125, 0.5092], ["Al", 0.5845, 0.4365, 0.5864], ["O", 0.0073, 0.5445, 0.1474], ["Ga", 0.3392, 0.6119, 0.172], ["O", 0.2477, 0.9075, 0.1646], ["O", 0.4777, 0.6835, 0.7918], ["O", 0.3562, 0.7204, 0.0439], ["O", 0.2746, 0.8442, 0.6649], ["O", 0.3002, 0.6248, 0.5733], ["O", 0.7211, 0.2995, 0.0861], ["O", 0.8852, 0.8144, 0.3978], ["O", 0.0383, 0.7604, 0.2207], ["O", 0.6517, 0.7297, 0.3789], ["Al", 0.3657, 0.0476, 0.8563], ["O", 0.956, 0.6351, 0.6588], ["Ga", 0.4846, 0.4242, 0.314], ["Al", 0.1452, 0.2424, 0.0254], ["Ga", 0.6174, 0.8788, 0.32], ["O", 0.4739, 0.7431, 0.5524], ["O", 0.0693, 0.2698, 0.4942], ["O", 0.0951, 0.3009, 0.7493], ["O", 0.1369, 0.8025, 0.9754], ["Al", 0.8725, 0.5764, 0.0896], ["O", 0.4757, 0.481, 0.7061], ["O", 0.0403, 0.3412, 0.0781], ["O", 0.4624, 0.3403, 0.0067], ["O", 0.4923, 0.8779, 0.241], ["O", 0.1677, 0.0267, 0.5505], ["O", 0.891, 0.7034, 0.0134], ["Ga", 0.8891, 0.3115, 0.0574], ["O", 0.8374, 0.2794, 0.8972], ["O", 0.2369, 0.3261, 0.9307], ["O", 0.4792, 0.0679, 0.7596], ["Al", 0.9842, 0.6269, 0.2632], ["Al", 0.3327, 0.4109, 0.0481], ["O", 0.2648, 0.6965, 0.811], ["O", 0.8767, 0.1615, 0.1066], ["Al", 0.7397, 0.2824, 0.6124], ["O", 0.01, 0.5824, 0.3968], ["O", 0.0859, 0.9195, 0.773], ["O", 0.8347, 0.6331, 0.23], ["O", 0.9004, 0.3843, 0.3427], ["Ga", 0.3586, 0.4812, 0.5949], ["Al", 0.6969, 0.177, 0.171], ["Al", 0.0275, 0.4159, 0.4125], ["O", 0.6342, 0.4251, 0.286], ["Ga", 0.0378, 0.8407, 0.3573], ["Al", 0.7839, 0.7456, 0.3039], ["Al", 0.8787, 0.1164, 0.6033], ["Al", 0.4492, 0.1612, 0.2965], ["O", 0.2439, 0.3091, 0.1356], ["O", 0.8298, 0.9785, 0.6526], ["O", 0.9331, 0.9356, 0.0755], ["Ga", 0.0767, 0.112, 0.438], ["Al", 0.1206, 0.3484, 0.6102], ["O", 0.3418, 0.661, 0.3161], ["O", 0.6966, 0.9648, 0.4244], ["Al", 0.977, 0.0794, 0.0333], ["O", 0.8296, 0.4666, 0.0101], ["O", 0.3821, 0.5112, 0.9282], ["O", 0.6103, 0.2081, 0.9049], ["O", 0.2302, 0.5242, 0.0935], ["O", 0.4719, 0.4575, 0.4807], ["Al", 0.1157, 0.4448, 0.1527], ["Ga", 0.7081, 0.3811, 0.9488], ["O", 0.4197, 0.4828, 0.182], ["O", 0.7497, 0.7831, 0.5879], ["O", 0.8598, 0.0429, 0.899], ["Ga", 0.9221, 0.9571, 0.7814], ["O", 0.5387, 0.1807, 0.1717], ["O", 0.608, 0.3025, 0.6787], ["Ga", 0.0088, 0.8041, 0.0635], ["Ga", 0.8345, 0.7087, 0.6961], ["Ga", 0.0509, 0.6282, 0.5406], ["O", 0.5233, 0.1092, 0.4096], ["O", 0.0826, 0.4735, 0.5489], ["O", 0.3905, 0.1041, 0.9884], ["O", 0.6958, 0.8351, 0.9779], ["O", 0.6118, 0.4642, 0.8647], ["O", 0.69, 0.0594, 0.0747]]}, "run_times": ["r²SCAN and HSE06 on the channel's crystal in our DFT code (8 atoms): 8 s on 16 vCPUs (Intel Xeon).", "melt, quench and vibrations of the glass with PET-MAD, 6 runs (125 atoms): 2,132 to 4,314 s each on 4 vCPUs (AMD EPYC).", "r²SCAN relaxation of the glass in our DFT code, 6 runs (125 atoms): 94 to 353 s each on 16 vCPUs (AMD EPYC, Intel Xeon).", "levels of the glass in our DFT code, once with HSE06 and twice with dielectric-dependent PBE0, 6 runs (125 atoms): 272 to 484 s each on 16 vCPUs (AMD EPYC, Intel Xeon).", "melt and quench of the insulator on the channel with PET-MAD, 10 runs (295 atoms): 726 to 2,389 s each on 16 vCPUs (AMD EPYC, Intel Xeon).", "r²SCAN relaxation of the stack in our DFT code, 10 runs (391 atoms): 190 to 354 s each on 16 vCPUs (Intel Xeon)."]}